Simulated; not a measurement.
{"formula": "Ba3Ag2Zn2", "space_group": "Immm", "property": "electric field gradients and quadrupole couplings", "method": {"name": "r²SCAN", "program": "dft", "known_error": "In our tests on 74 crystals, 83 quadrupole couplings of various elements lay typically 10% from the measured ones, and within 25% four times in five, though small ones can be far off."}, "notes": ["The gradients are for atoms at rest. Vzz is the tensor's principal value of largest size. A coupling is the size of eQVzz/h, for the isotope's tabulated quadrupole moment Q (Stone, IAEA, INDC(NDS)-0833, 2021). A site's number counts its element's sites in the structure's order."], "caution": "Some of these results are doubtful; see the notes after them.", "values": {"sites": {"Ba1": {"Vzz_1e21_V_per_m2": 4.37, "asymmetry": 0.39, "isotope": "137Ba", "quadrupole_coupling_size_MHz": 24.9, "highest_NQR_line_MHz": 12.8}, "Ba2": {"Vzz_1e21_V_per_m2": -3.1, "asymmetry": 0.47, "isotope": "137Ba", "quadrupole_coupling_size_MHz": 17.7, "highest_NQR_line_MHz": 9.16}, "Ag": {"Vzz_1e21_V_per_m2": 8.6, "asymmetry": 0.64}, "Zn": {"Vzz_1e21_V_per_m2": 4.55, "asymmetry": 0.28, "Vzz_axis": "along a", "isotope": "67Zn", "quadrupole_coupling_size_MHz": 13.4, "highest_NQR_line_MHz": 3.96}}}, "structure": {"cell": {"a": 4.655, "b": 4.762, "c": 20.934}, "sites": [["Ba", "2a", 0, 0, 0], ["Ba", "4j", 0.5, 0, 0.3195], ["Ag", "4j", 0.5, 0, 0.1293], ["Zn", "4i", 0, 0, 0.4381]], "relaxed_in": "r²SCAN", "starting_structure": "a calculated one from the Alexandria database"}, "ground_state": {"method": "r²SCAN", "program": "dft", "energy_above_hull_meV_per_atom": 23, "magnetic_order": "none"}, "notes_on_the_results": {"notes": ["At Ba1, Ba2 and Ag, a coarser mesh of k-points may change the gradient by up to a quarter, or by 0.04 × 10²¹ V/m² where it is small."]}, "run_times": {"this_property": ["r²SCAN single point with electric field gradients, 2 runs (7 atoms): 12 s (800 k-points) and 23 s (1,944 k-points) on 16 vCPUs (AMD EPYC)."]}}